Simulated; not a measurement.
{"formula": "(H3O)LiSO4", "space_group": "Pna2_1", "property": "point defect", "of": {"defect": "Zn on Li's site"}, "method": {"name": "r²SCAN supercell at one k-point, searched from several starting structures in PBEsol, corrected for its size, and set against HSE06's band edges", "program": "VASP 6.6.1, with our DFT code for the band edges and the permittivity, and pydefect 0.10.1 for the correction"}, "notes": ["Charges from +1 to −1 were calculated, in a supercell of 80 atoms whose images lie 10.1 Å apart. There, at one mean-value k-point, away from Γ, VASP relaxed ten defect structures with PBEsol, and then, with r²SCAN, the best at each charge that the defect held. A relaxation stops, often at its first step in the second functional, once it is predicted to gain under 4 meV more in the first or 8 meV in the second, and that gain is counted. One that runs out of steps may have up to 50 meV left. The size correction (after Kumagai and Oba) uses a static permittivity of 5.0 to 6.6 by axis.", "Only the nearest neighbours are listed, so longer bonds may be left out.", "The remaining notes are on the crystal's structure and ground state.", "The gap in r²SCAN is typically 20 to 30% too narrow, by our tests."], "caution": "Some of these results are doubtful; see the notes after them.", "values": {"stable_charges": null, "transition_levels": null, "formation_energy_with_fermi_level_at_valence_band_top_eV": null, "formation_energy_with_fermi_level_in_mid_gap_eV": null}, "structure": {"cell": {"a": 8.425, "b": 8.345, "c": 5.622}, "sites": [["Li", "4a", 0.1989, 0.0825, 0], ["H", "4a", 0.01, 0.1793, 0.4846], ["H", "4a", 0.0926, 0.6471, 0.923], ["H", "4a", 0.1003, 0.3388, 0.3594], ["S", "4a", 0.1891, 0.9361, 0.5024], ["O", "4a", 0.0133, 0.2995, 0.4678], ["O", "4a", 0.0221, 0.9887, 0.5301], ["O", "4a", 0.1984, 0.7753, 0.4032], ["O", "4a", 0.2319, 0.554, 0.8396], ["O", "4a", 0.2322, 0.4427, 0.2392]], "relaxed_in": "r²SCAN", "starting_structure": "a calculated one from the Materials Cloud three-dimensional crystals database, as copied in the data set Massive Atomic Diversity"}, "ground_state": {"method": "r²SCAN", "program": "our DFT code", "energy_above_hull_meV_per_atom": 10, "magnetic_order": "none"}, "notes_on_the_results": {"notes": ["The band edges are HSE06's, by our DFT code, 7.7 eV apart. Aligned by the mean electrostatic potential, HSE06's valence-band top lies 0.85 eV below r²SCAN's, and its conduction-band bottom 0.37 eV above r²SCAN's, whose gap is 6.46 eV with the supercell's settings. Unless it is said below, a deep level stays put while those edges move, so its depth changes by that edge's shift.", "The defect's levels aren't settled, since at a charge of −1 the whole cell rearranged. Started from the same rearrangement, the perfect supercell gains nothing that matters in PBEsol, so the rearrangement is the defect's own, and reaches too far for this cell.", "The study goes on without counting those runs of the defect, so none of the numbers below is settled. That leaves no calculated state at a charge of −1, though one there may be stable. It may lie far lower, so any formation energy below may be far too high, and any charge beyond those that were calculated is a guess. As the Fermi level rises through the gap, the defect's charge goes from +1 to 0. (+1/0) lies 5.62 eV above the valence-band top and 2.07 eV below the conduction-band bottom. A missing state could only deepen the donor level.", "At a charge of +1, it has 4 O at 1.92 to 1.99 Å, where Li had 4 O at 1.91 to 2.01 Å. At a charge of 0, with one unpaired electron and 65% of the atoms' spin on one Zn, it has 4 O at 2.17 to 2.28 Å, where Li had 4 O at 1.91 to 2.01 Å, and lies 0.6 Å off the site.", "Formation energy, not settled: 1.68 eV with the Fermi level in mid-gap (−2.17 eV at the valence-band top and 3.46 eV at the conduction-band bottom), under the conditions of growth that favour the defect most, with chemical potentials, counted from the elements at 0 K, of −2.48 eV for Zn and −3.57 eV for Li, in equilibrium with H₂ gas at 1000 K and 1 bar, solid (H₅O₂)₂(SO₄) from the Materials Project, solid (H₃O)HSO₄ from the Materials Project, solid Li₂SO₄ from the Materials Project and solid ZnSO₄·H₂O from the Materials Project. Where the energy is below zero, the defect would form until it had moved the Fermi level. These energies put the crystal 10 meV per atom above its competing phases of other formulas, which is within the functional's error, so it is taken as level with them, which narrows the chemical potentials' range or fixes them.", "At a charge of 0 the defect can capture a hole from the valence-band top, which frees 5.62 eV. Its luminescence isn't settled, since its levels aren't, so these numbers are only for information. The atoms then move, by 6.5 amu^½ Å in mass-weighted distance, and give 2.32 eV to phonons, so the emission peaks at 3.31 eV. Of that relaxation, 0.60 eV is the correction for the cell's size, mostly for the ions' polarisation beyond it. The motion and its forces are only those within the cell. By the forces that set off that motion, the phonons' mean energy is 70 meV, and so the Huang–Rhys factor is 33. That makes the band 0.95 eV wide at half its height in the cold, and 1.02 eV at 300 K. The two states' parabolas cross 1.2 eV up, which is the classical barrier to capture without light. Any error in HSE06's gap passes into these energies.", "At a charge of −1 at least one starting structure didn't settle, or rearranged the whole cell, and is left out.", "These further numbers aren't settled. A state at a charge of −1 isn't counted, since the whole cell rearranged. If it is counted, then by r²SCAN's own states, at +1, 0 and −1, (+1/−1) lies 2.29 eV below the conduction-band bottom."], "on_the_method": {"known_error": "Twenty donors' levels were 0.15 eV from measured ones on average, but the seven deeper than 0.1 eV were 0.4 off and the worst 1.4; formation energies were 0.5 eV off for Schottky and Frenkel pairs, nearly all in halides, and a like calculation of neutral oxygen vacancies was 0.8 eV off."}}, "run_times": {"this_property": ["Our DFT code, r²SCAN single point, 2 runs (40 atoms): 11 s (24 k-points) and 45 s (120 k-points) on 4 vCPUs (Intel Xeon 6975P-C).", "Our DFT code, HSE06 single point (40 atoms, 16 k-points): 60 s on 16 vCPUs (AMD EPYC).", "Our DFT code, r²SCAN single point with band energies (40 atoms, 54 k-points, bands at 4 k-points): 14 s on 16 vCPUs (AMD EPYC).", "Our DFT code, r²SCAN DFPT Γ-point phonons, permittivity and Born charges with their ground state (40 atoms, 24 k-points, further k-points of its own for the field's response): 3.0 min on 4 vCPUs (AMD EPYC 9R45).", "pydefect, finite-size charge corrections, 12 runs: 2 to 3 s each on 4 vCPUs, summing to 26 s.", "Its runs, timed or not, include those on the perfect crystal, and any on an element, but not those behind its hull of competing phases."]}}